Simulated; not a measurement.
{"step": "NHN* → N2* + H*", "face": "Pt(111)", "about": "Part of a network of reactions for the thermal atomic layer deposition of Pt on itself. The slab was cut from the crystal at rev-vdW-DF2's lattice (a = 3.954 Å), and is 6.8 Å thick, with its lowest 50% of atoms held. In rev-vdW-DF2's tests of this slab with Cl, CO and an adatom, a finer k-mesh than the energies' moved an energy of adsorption by up to 0.02 eV (1.5%), a wider cell (where the site was the same) by 0.03 eV (1.7%), and more held layers by 0.04 eV (2.7%), where the percentages are of those energies' mean size.", "method": "Plane-wave PAW DFT in our DFT code. rev-vdW-DF2 made the structures and vibrations, from starts that learned potentials proposed, and r²SCAN+rVV10, optB88-vdW and RPBE are single points on those structures. optB88-vdW is close kin to rev-vdW-DF2, so their agreement shows little, and RPBE has no dispersion, so it binds large fragments too weakly. A star marks what is adsorbed. Each fragment is alone in its cell on a clean face, where a film that grows is crowded and rough. Energies are electronic, with no zero-point energy unless they say so. The slab is Pt76, with its lowest 38 atoms held, in a cell of 1.29 nm² by 22.5 Å, with a dipole correction. Its k-mesh is 2×2 shifted for structures and 3×3 shifted for energies, which are extrapolated from a Gaussian smearing of 0.2 eV. Each energy had a search for lower electronic states. rev-vdW-DF2's also tested for a magnet, and the other methods have spin only where it found one. Wavenumbers are with the slab held still, so by the reduced mass the stretch of a bond to one of its atoms is too low, by up to about half where that atom is much the lighter. Reactants and products are each at their lowest found, and apart, from runs that aren't among those timed here. Atoms count as bonded within 1.22 times the sum of their covalent radii plus 0.1 Å, and hollows of different stacking aren't told apart.", "search": "The learned potential PET-MAD began 18 scans and 40 guesses with the bonds half made, and refined the lowest, which it also tried at 24 other places. Another learned potential climbed from 32 copies of the lowest tops. DFT tried 2 of the lowest paths, and a lower one may exist. Moves between sites and conformers are taken to be faster than the step. One calculator jumped between all these structures, which is the likely cause of any warning on its trajectory's energy.", "known_errors": ["Against 15 barriers of small molecules on Ru, Rh, Ir and NiAl, derived from measurements (three are those of functionals that match molecular beams, one of them RPBE), the mean absolute error was 0.41 eV (46% of the mean size) in rev-vdW-DF2, 0.50 (55%) in r²SCAN+rVV10, 0.35 (39%) in optB88-vdW and 0.16 (18%) in RPBE. On average rev-vdW-DF2 put the 7 from the gas 0.56 eV (77%) too low, the 5 splittings on the surface 0.29 eV (31%) too low and the 3 recombinations 0.28 eV (22%) too high. In rev-vdW-DF2, 29 differences between them of over 0.2 eV (0.87 on average) were 58% off, and 86% had the right sign. So rev-vdW-DF2 missed our pass mark (0.2 eV and 25%, with differences under 50% off and 85% right in sign). RPBE met it. Trends between faces are barely tested. No measured case had a halogen, a precursor or a large ligand, or was on Mo or a silicide.", "A random 162 steps were searched again on PET-MAD alone, about three times as hard and from another seed. In rev-vdW-DF2 its top was over 0.1 eV lower (about 14% of a typical barrier) in 24, and that much higher in 11. Only 10 of the lower ones were converged saddles that lead to the products, and those were at most 0.5 eV lower.", "As a test of the program alone, VASP made r²SCAN+rVV10 single points on the same structures for 1099 steps of smaller fragments without spin. Its barriers differed from our DFT code's by a mean 0.004 eV (0.6% of their mean size), and by at most 0.03."], "outcome": "The top is a saddle that was converged on DFT's forces, with a negative curvature along its mode. DFT relaxations from its two sides gave the structures before and after it. Those could stop at 0.05 eV/Å, so either may be a shelf and no true minimum. The saddle's mode hardly changes the reacting N–H distance, so it's mainly another motion, such as a turn, a slide or an approach to the slab.", "top_above_the_reactants_eV": {"rev-vdW-DF2": 0.76, "r²SCAN+rVV10": 0.88, "optB88-vdW": 0.72, "RPBE": 0.59, "range": "0.29 eV, 39% of their mean size (0.16 eV without RPBE)"}, "reaction_energy_eV": {"rev-vdW-DF2": -0.96, "r²SCAN+rVV10": -1.05, "optB88-vdW": -0.96, "RPBE": -1.13, "range": "0.17 eV, 17% of their mean size (0.09 eV without RPBE)", "signs": "agree"}, "rates": {"about": "By transition-state theory, at kT/h over the highest in free energy of the top and the two sides, with no tunnelling, diffusion or count of equivalent paths. Where two fragments meet, a constant is per site, and is to be multiplied by both coverages. The adsorbate's atoms vibrate harmonically on a rigid slab, with imaginary modes and those under 50 cm⁻¹ raised to that, which understates the entropy of what is loosely bound.", "°C": [200, 300, 400], "forward": {"rev-vdW-DF2_zero_point_change_to_the_top_eV": -0.06, "rev-vdW-DF2_prefactor_over_the_top_at_300_°C_per_s": "4.3e+13", "log10_rate_constant_per_s": {"rev-vdW-DF2": [6.1, 7.5, 8.4], "r²SCAN+rVV10": [4.9, 6.5, 7.6], "optB88-vdW": [6.6, 7.9, 8.8], "RPBE": [7.9, 9.0, 9.7], "range": [3.0, 2.5, 2.1], "range_without_RPBE": [1.7, 1.4, 1.2]}}, "backward": {"rev-vdW-DF2_zero_point_change_to_the_top_eV": 0.12, "rev-vdW-DF2_prefactor_over_the_top_at_300_°C_per_s": "2.6e+12", "log10_rate_constant_per_s": {"rev-vdW-DF2": [-7.1, -3.7, -1.3], "r²SCAN+rVV10": [-9.3, -5.5, -2.9], "optB88-vdW": [-6.7, -3.3, -1.0], "RPBE": [-7.2, -3.8, -1.4], "range": [2.6, 2.2, 1.9], "range_without_RPBE": [2.6, 2.2, 1.9]}}}, "in_rev-vdW-DF2": {"apart": {"NHN*": "N to 1 Pt (×2)", "H*": "H to 3 Pt", "N2*": "N to 1 Pt"}, "along_the_path": {"before": {"eV_against_the_top_on_the_structures_mesh": -0.43, "parting_N2–H3_Å": 1.04, "bonded": "N to 2 Pt"}, "top": {"eV_against_the_top_on_the_structures_mesh": 0.0, "parting_N2–H3_Å": 1.05, "bonded": "N to 1 Pt"}, "after": {"eV_against_the_top_on_the_structures_mesh": -1.68, "parting_N2–H3_Å": 3.46, "bonded": "N to 1 Pt; H to 1 Pt"}}, "at_the_top": {"bonds_to_the_slab_Å": {"N1–Pt(s)": [1.97]}, "own_bonds_Å": {"N1–N2": 1.2, "N2–H3": 1.05}, "bader_charge_e": -0.07, "bader_charges_e": {"N1": -0.2, "N2": -0.28, "H3": 0.4}, "work_function_eV": {"clean": 5.95, "with_it": 5.56}, "d_band_centre_of_the_bonded_atoms_when_clean_eV": -2.18, "largest_move_of_a_slab_atom_Å": 0.13, "wavenumbers_cm-1": "108i 30 134 266 402 640 1092 1678 3047", "structure_Å": "N1 0.00 0.00 1.86; N2 0.21 0.34 2.99; H3 0.96 1.06 3.14; Pt(s) 0.77 0.53 0.12"}}, "run_times": ["a search for a fragment's poses with the learned potential PET-MAD (79 atoms): 303 s on 16 vCPUs (Intel Xeon).", "a search for a step's saddles with the learned potential PET-MAD (79 atoms): 1,369 s on 16 vCPUs (Intel Xeon).", "rev-vdW-DF2 search for a saddle and its ends in our DFT code, with the learned potential PET-MAD choosing the steps, 2 runs (79 atoms): 685 to 1,187 s each on 16 vCPUs (AMD EPYC, Intel Xeon).", "rev-vdW-DF2 relaxation of a slab in our DFT code (76 atoms): 85 s on 16 vCPUs (Intel Xeon).", "rev-vdW-DF2 single point on a slab in our DFT code, with a search for lower electronic states, 3 runs (76 to 79 atoms): 46 to 817 s each on 16 vCPUs (AMD EPYC, Intel Xeon).", "r²SCAN+rVV10 single point on a slab in our DFT code, with a search for lower electronic states, 2 runs (76 to 79 atoms): 208 to 462 s each on 16 vCPUs (AMD EPYC, Intel Xeon).", "optB88-vdW single point on a slab in our DFT code, with a search for lower electronic states, 2 runs (76 to 79 atoms): 71 to 75 s each on 16 vCPUs (AMD EPYC).", "RPBE single point on a slab in our DFT code, with a search for lower electronic states, 2 runs (76 to 79 atoms): 78 to 186 s each on 16 vCPUs (AMD EPYC, Intel Xeon).", "searches for saddles and their ends with a learned potential, and not DFT (79 atoms): 24 s on one shared H100.", "rev-vdW-DF2 force constants of an adsorbate by finite differences in our DFT code (79 atoms): 486 s on 16 vCPUs (AMD EPYC)."]}